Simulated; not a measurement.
{"reaction": "AlH3(NEtMe2) + HF → AlH2F(NEtMe2) + H2", "what": "Exchange of H in (ethyldimethylamine)trihydridoaluminium (DMEAA) with HF, in the gas", "ligands": {"NEtMe2": "ethyldimethylamine"}, "about": "Each species is calculated as one uncharged molecule in vacuum, in its lowest form found, whatever its form in a real solid, liquid or vapour. Molecules are chosen to fill series, and some have never been made.", "series": ["Exchange of H in AlH3(NEtMe2) with a co-reactant, in the gas"], "method": {"program": "The DFT code, in Gaussian basis sets, with all electrons and scalar relativity (X2C).", "structures": "Shapes, conformers and spins were searched with the learned potential OrbMol-v2. The lowest few of each spin were then relaxed in PBE0-D3(BJ), which also gave the harmonic vibrations. That used x2c-TZVPPall on C and H, and the energies' basis on other atoms.", "energies": "Single points on those structures, each with a search for lower electronic states, in x2c-TZVPPall (quadruple zeta from K on) with added diffuse functions, and with no counterpoise correction. Open shells are unrestricted, and so is a singlet where that lowers it. Each species has the spin that is lowest in ωB97M-V, which is the main method. ωB97M(2) is a double hybrid.", "CCSD(T)": "On restricted Hartree–Fock orbitals, in x2c-TZVPPall, plus MP2's change on going to x2c-QZVPPall with added diffuse functions. Hf to Hg instead have cc-pwCVTZ-PP and cc-pwCVQZ-PP, with core potentials. The valence is correlated, with any shells just under it, and the rest is frozen. It isn't extrapolated to a complete basis.", "thermal_terms": "An ideal gas at 1 bar, of rigid rotors with PBE0-D3(BJ)'s unscaled harmonic vibrations. The entropy of modes under about 100 cm⁻¹ is damped by Grimme's formula. Only one conformer counts, so entropies and free energies of floppy molecules are rough. All the methods share these terms, and the spin–orbit shift.", "charges_and_bond_orders": "Intrinsic charges and spin populations come from the DFT code's own form of intrinsic atomic orbitals, and bond orders are Wiberg–Mayer indices in similar orbitals.", "spin_orbit_coupling": "Only degenerate radicals' first-order lowering is counted, from their PBE0 orbitals, or for a free atom from the DFT code's built-in PBE atom."}, "check_against_measurements": "On 30 measured exchange enthalpies (nearly all the mean, per ligand, of replacing all of a centre's halides, methyls or hydrides with HF or water), ωB97M-V is off by a mean of 5 kJ/mol (11%), and passes the marks that were set beforehand. Its changes between like molecules are 19% off, and 58 of the 58 clear ones have the right sign. The other methods' mean errors are PBE0-D3(BJ) 15% on 32, r²SCAN-D4 10% on 32, ωB97M(2) 9.7%, CCSD(T) 7.6%. Cases that the two ωB97M functionals were probably fitted to don't count for those.", "check_of_the_search": "Of 139 random reactions that were searched again, with 2.5 times the effort and other random starts, 0 of 263 species and 2 of 32 saddles came out over 4 kJ/mol lower. The largest fall in a barrier was 41 kJ/mol (13%). The reaction enthalpies moved by a mean of 0.1 kJ/mol (0.04%). That leaves out 1 whose repeat hadn't ended.", "products_less_reactants": {"enthalpy_at_298_K_kJ_per_mol": {"ωB97M-V": -182.9, "PBE0-D3(BJ)": -173.2, "r²SCAN-D4": -190.8, "ωB97M(2)": -182.1, "CCSD(T)": -185.8}, "agreement": "The 5 values agree on its sign. They span 18 kJ/mol, or 10% of ωB97M-V's.", "its_parts_kJ_per_mol": {"ωB97M-V electronic energy": -176.4, "spin–orbit shift": 0.0, "PBE0-D3(BJ) zero-point energy": -8.4, "heating to 298 K": 2.0}, "PBE0-D3(BJ)_entropy_at_298_K_J_per_mol_K": -25, "ωB97M-V_Gibbs_energy_at_1_bar_kJ_per_mol": {"298 K": -175, "500 K": -170, "700 K": -166}, "D3(BJ)_dispersion's_part_of_PBE0's_value_kJ_per_mol": -0.8}, "barrier": {"path": "One step, in the reactant's spin, in which one molecule of the co-reactant binds to the centre, and passes a hydrogen to the leaving ligand's donor atom. No other mechanism was searched, and one may be faster. Any complex of the two reactants isn't calculated here. Where a Lewis acid meets a base such as NH3 or H2O, the barrier from their complex can be higher by 100 kJ/mol or more.", "search": "It's the lowest found in 32 tries with the learned potential OrbMol-v2, refined in PBE0-D3(BJ). Only the potential's own saddle, which lies close by, was followed downhill to both sides.", "check_against_measurements": "This kind of step is unchecked, as the check had no such case. A check on 9 measured activation energies (of β-hydride elimination from alkyls of B, Al and Ga, and of the decay of SiH4, Si2H6 and GeH4) missed its marks, as only 5 gave a saddle in PBE0. With ωB97M-V added for such saddles, 9 of the same cases give one, and ωB97M-V is off by a mean of 10 kJ/mol (6.3%), and most on Si2H6, whose saddle lies under its products. Its changes between like molecules are 83% off, and too few are clear for a verdict.", "notes": ["The saddle lies below the separate reactants, which first bind to each other."], "from_the_separate_reactants_to_the_saddle_without_tunnelling": {"enthalpy_at_298_K_kJ_per_mol": {"ωB97M-V": -2.9, "PBE0-D3(BJ)": -8.0, "r²SCAN-D4": -18.5, "ωB97M(2)": 2.0, "CCSD(T)": 4.9}, "agreement": "The 5 values disagree on its sign. They span 23 kJ/mol.", "its_parts_kJ_per_mol": {"ωB97M-V electronic energy": 0.2, "spin–orbit shift": 0.0, "PBE0-D3(BJ) zero-point energy": 2.3, "heating to 298 K": -5.4}, "PBE0-D3(BJ)_entropy_at_298_K_J_per_mol_K": -150, "ωB97M-V_Gibbs_energy_at_1_bar_kJ_per_mol": {"298 K": 42, "500 K": 73, "700 K": 105}, "D3(BJ)_dispersion's_part_of_PBE0's_value_kJ_per_mol": -3.8}, "saddle_in_PBE0-D3(BJ)": {"imaginary_wavenumber_cm⁻¹": 577, "breaking": [{"bond": "F–H", "length_Å": 1.101, "order": 0.41}, {"bond": "Al–H", "length_Å": 1.77, "order": 0.45}], "forming": [{"bond": "H–H", "length_Å": 1.087, "order": 0.34}, {"bond": "Al–F", "length_Å": 2.021, "order": 0.26}], "moving_hydrogen's_intrinsic_charge_e": 0.35, "centre's_intrinsic_charge_e": 0.75, "atoms_Å": "Al 0.000 0.000 0.000; H 0.354 -0.728 1.370; H -0.220 -1.039 -1.416; H -0.292 1.551 -0.201; C 4.129 1.280 0.159; C 2.653 1.004 0.366; N 2.002 0.130 -0.635; C 2.591 -1.211 -0.647; C 2.044 0.717 -1.976; H 4.479 1.931 0.961; H 4.328 1.790 -0.784; H 4.731 0.371 0.194; H 2.489 0.532 1.337; H 2.090 1.940 0.367; H 2.550 -1.629 0.358; H 2.007 -1.847 -1.312; H 3.626 -1.194 -0.996; H 1.456 0.097 -2.652; H 3.067 0.780 -2.357; H 1.603 1.713 -1.945; F -1.897 -0.669 -0.191; H -1.216 -1.021 -0.981"}}, "rates": {"method": "Transition-state theory for this one path, with no tunnelling or recrossing, for a free precursor molecule in 100 Pa of the co-reactant. It's capped where the step or its reverse would outrun the collisions of hard spheres 5 Å across. Where the two bind by over about 90 kJ/mol, most of the precursor can be held as their complex, and reacts more slowly than this. It's the forward rate alone, in the high-pressure limit, so a small molecule at a reactor's pressure can be far slower, and a surface far faster. The rates aren't checked against measurements, and an error of 10 kJ/mol changes one 8-fold at 300 °C. The methods share their entropies, whose error can be tenfold too, and isn't in the spread.", "200 °C": {"log10_of_the_rate_per_s": {"ωB97M-V": 2.4, "PBE0-D3(BJ)": 2.9, "r²SCAN-D4": 4.1, "ωB97M(2)": 1.8, "CCSD(T)": 1.5}, "spread_across_methods_in_powers_of_ten": 2.6, "in_ωB97M-V": {"set_by": "the saddle", "ΔH_kJ_per_mol": -4, "log10_of_the_prefactor_of_exp(−ΔH/RT)_per_s": 1.9}}, "300 °C": {"log10_of_the_rate_per_s": {"ωB97M-V": 2.3, "PBE0-D3(BJ)": 2.8, "r²SCAN-D4": 3.7, "ωB97M(2)": 1.9, "CCSD(T)": 1.6}, "spread_across_methods_in_powers_of_ten": 2.1, "in_ωB97M-V": {"set_by": "the saddle", "ΔH_kJ_per_mol": -5, "log10_of_the_prefactor_of_exp(−ΔH/RT)_per_s": 1.9}}, "400 °C": {"log10_of_the_rate_per_s": {"ωB97M-V": 2.3, "PBE0-D3(BJ)": 2.7, "r²SCAN-D4": 3.5, "ωB97M(2)": 1.9, "CCSD(T)": 1.7}, "spread_across_methods_in_powers_of_ten": 1.8, "in_ωB97M-V": {"set_by": "the saddle", "ΔH_kJ_per_mol": -5, "log10_of_the_prefactor_of_exp(−ΔH/RT)_per_s": 1.9}}}, "species": [{"species": "AlH3(NEtMe2)", "name": "(ethyldimethylamine)trihydridoaluminium (DMEAA)", "formula": "C4H14AlN", "spin": "singlet", "starts_relaxed": {"by the learned potential": 40, "by DFT, until clearly higher": 2}, "in_PBE0-D3(BJ)": {"bonds_to_the_centre": [{"ligand": "H", "count": 3, "distances_Å": {"Al–H": 1.605}, "bond_order": 0.91, "relaxed_force_constant_N_per_m": 190, "ligand's_intrinsic_charge_e": -0.26}, {"ligand": "NEtMe2", "count": 1, "distances_Å": {"Al–N": 2.06}, "bond_order": 0.42, "relaxed_force_constant_N_per_m": 115, "ligand's_intrinsic_charge_e": 0.28}], "angles_degrees": {"H–Al–H": [116, 117], "H–Al–N": [99, 104]}, "centre's_charge_e": {"intrinsic": 0.5, "Bader": 2.27}, "dipole_moment_D": 5.17, "highest_filled_level_eV": -7.27, "orbital_gap_eV": 6.86, "zero_point_energy_kJ_per_mol": 452.9, "entropy_at_298_K_J_per_mol_K": 386, "strongest_harmonic_infrared_bands_[cm⁻¹,km/mol]": [[757, 619], [784, 239], [1824, 592], [1847, 70], [3032, 73]], "atoms_Å": "Al 0.000 0.000 0.000; H -0.655 -0.649 -1.313; H -0.243 1.567 0.247; H 0.055 -0.947 1.291; C 2.912 0.408 1.680; C 2.808 0.899 0.254; N 1.960 0.068 -0.630; C 2.474 -1.302 -0.742; C 1.944 0.688 -1.962; H 3.477 1.139 2.261; H 3.436 -0.545 1.754; H 1.928 0.295 2.135; H 2.369 1.899 0.241; H 3.805 0.967 -0.201; H 2.430 -1.796 0.226; H 1.845 -1.856 -1.438; H 3.506 -1.299 -1.109; H 1.319 0.096 -2.629; H 2.960 0.752 -2.366; H 1.523 1.690 -1.886"}}, {"species": "HF", "name": "hydrogen fluoride", "formula": "HF", "smiles": "F", "spin": "singlet"}, {"species": "AlH2F(NEtMe2)", "name": "(ethyldimethylamine)fluorodihydridoaluminium", "formula": "C4H13AlFN", "spin": "singlet", "starts_relaxed": {"by the learned potential": 48, "by DFT, until clearly higher": 3}, "in_PBE0-D3(BJ)": {"bonds_to_the_centre": [{"ligand": "H", "count": 2, "distances_Å": {"Al–H": 1.597}, "bond_order": 0.87, "relaxed_force_constant_N_per_m": 197, "ligand's_intrinsic_charge_e": -0.28}, {"ligand": "F", "count": 1, "distances_Å": {"Al–F": 1.682}, "bond_order": 0.58, "relaxed_force_constant_N_per_m": 373, "ligand's_intrinsic_charge_e": -0.64}, {"ligand": "NEtMe2", "count": 1, "distances_Å": {"Al–N": 2.044}, "bond_order": 0.4, "relaxed_force_constant_N_per_m": 121, "ligand's_intrinsic_charge_e": 0.27}], "angles_degrees": {"F–Al–H": [114, 115], "F–Al–N": [102], "H–Al–H": [121], "H–Al–N": [100, 101]}, "centre's_charge_e": {"intrinsic": 0.92, "Bader": 2.38}, "dipole_moment_D": 5.56, "highest_filled_level_eV": -7.42, "orbital_gap_eV": 7.0, "zero_point_energy_kJ_per_mol": 443.0, "entropy_at_298_K_J_per_mol_K": 404, "strongest_harmonic_infrared_bands_[cm⁻¹,km/mol]": [[718, 202], [737, 247], [787, 232], [1854, 307], [1868, 118]], "atoms_Å": "Al 0.000 0.000 0.000; H -0.601 0.111 -1.476; H -0.762 -0.838 1.124; F 1.676 -0.124 0.085; C 1.502 2.945 -0.734; C 0.046 2.928 -0.328; N -0.308 1.902 0.682; C -1.747 2.004 0.959; C 0.446 2.086 1.929; H 2.156 3.248 0.083; H 1.833 1.969 -1.089; H 1.628 3.667 -1.542; H -0.252 3.906 0.072; H -0.579 2.722 -1.199; H -1.992 2.999 1.343; H -2.030 1.249 1.690; H -2.304 1.829 0.038; H 0.102 1.353 2.658; H 1.505 1.919 1.749; H 0.288 3.094 2.327"}}, {"species": "H2", "name": "hydrogen", "formula": "H2", "smiles": "[H][H]", "spin": "singlet"}], "run_times": ["search over shapes, conformers and spins, with the learned potential OrbMol-v2, 4 runs (2 to 20 atoms): 10 to 82 s each on 4 vCPUs (AMD EPYC, Intel Xeon).", "PBE0-D3(BJ) relaxations and vibrations, in the DFT code, 2 runs (20 atoms): 147 to 153 s each on 8 vCPUs (AMD EPYC).", "single points in four functionals, with PBE0's charges and bond orders, in the DFT code, 3 runs (20 to 22 atoms): 90 to 98 s each on 8 vCPUs (AMD EPYC).", "PBE0-D3(BJ) relaxations and vibrations, in the DFT code, 2 runs (2 atoms): 3 to 4 s each on 4 vCPUs (AMD EPYC).", "single points in four functionals, with PBE0's charges and bond orders, in the DFT code, 2 runs (2 atoms): 9 to 10 s each on 4 vCPUs (AMD EPYC).", "CCSD(T) in a triple-zeta basis, and MP2 in a quadruple-zeta one, in the DFT code, 3 runs (20 to 22 atoms): 184 to 353 s each on 16 vCPUs (AMD EPYC).", "CCSD(T) in a triple-zeta basis, and MP2 in a quadruple-zeta one, in the DFT code, 2 runs (2 atoms): 3 s each on 4 vCPUs (AMD EPYC).", "search for the saddle point, with the learned potential OrbMol-v2 (22 atoms): 286 s on 4 vCPUs (Intel Xeon).", "PBE0-D3(BJ) saddle search and vibrations, in the DFT code (22 atoms): 72 s on 8 vCPUs (AMD EPYC)."]}